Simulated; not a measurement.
{"property": "XPS core-level shifts at a defect", "host": "zinc-blende GaAs", "formula": "GaAs", "space_group": "F-43m", "defect": "Sn on a site of As", "symbol": "Sn_As(-1)", "charge": -1, "series": ["Core-level shifts of Sn in zinc-blende GaAs", "Core-level shifts of the host's atoms around a guest on a site of As in zinc-blende GaAs"], "method": "Every value is calculated by DFT, and not measured, in the plane-wave PAW program VASP 6.6.1. The cell has 216 sites, on a lattice from r²SCAN in our DFT code, with one mean-value k-point, a cutoff of 410 eV, a finer grid for the density than usual and the PAW files As_GW, Ga_GW and Sn_d. The Ga that gets a hole has Ga_d_GW instead, whose d shell is in the valence, both with the hole and without, but not in the relaxation or the table of atoms. The start is the lowest state of this charge in an earlier search of many sites, shapes and spins, in r²SCAN and HSE06. Its relaxation is in the meta-GGA r²SCAN, as a closed shell. That state's bonds, charges and core levels are used to choose at most three atoms, within 5.5 Å of the defect. On that structure, r²SCAN, the screened hybrid HSE06 and the GGA PBEsol give each one's binding energy as the difference of two total energies (ΔSCF), without and with a whole core hole. Its electron leaves the cell, the valence electrons relax, and the atoms and the other core electrons are held. The hole has no spin, and there is no spin–orbit coupling. Such an energy holds a constant of the PAW file, so only its shift is given, from a reference in the same supercell. Our own code aligns each cell with the perfect one by its far atoms' core levels, and takes out the potential of a charged defect's images, as Kumagai and Oba's point charges (Phys. Rev. B 89, 195205) in the crystal's calculated static permittivity. Bader charges are from critic2, with the smooth valence density summed in the whole density's basins, so they can differ from all-electron ones. The warm-ups start from neutral atoms' density, which in a charged cell draws a harmless warning from VASP's mixer (BRMIX).", "definitions": "A positive shift is to a higher binding energy. It's that between two peaks of one sample, with one Fermi level, in the limit of few defects. A defect that moves the Fermi level also moves all the peaks together, which isn't counted. A charged defect's own potential is counted, with no screening by free carriers or by a nearby defect of the other sign. The initial-state part is from the Kohn–Sham core level in the ground state, and the screening part is the rest, which is negative where the electrons screen the hole better than at the reference. The final state is the one that an SCF with a closed shell reached, and there are no satellites, widths or intensities. Few atoms lie beside a dilute defect, so a shift doesn't show that its peak could be seen. A small v is a vacancy.", "lab_check": "This method missed its lab check, whose mark was a mean miss of 25%. On 36 shifts of a host's atom with one or two known bonds changed, r²SCAN's mean miss was 0.63 eV, or 56% of the measured shifts' mean size (59% in HSE06 and 52% in PBEsol). Of the 34 that were measured at 0.3 eV or more, it gave 33 the right sign and 1 almost no shift, but it gave the smaller shift of Si–H in silicon the wrong sign. All are lines of O, C, Si, Ge or As, so no metal's line was checked, and none was measured at a lone defect in a bulk crystal. They are of the same bond at a surface, at an interface or in a film, where its strain, screening and charge differ. Our shift was too large in 13 of the 14 where our defect was charged (mostly O–H), and too small in 15 of the 22 where it was neutral. On 6 shifts between two forms of a guest, mostly in heavily doped or implanted samples, r²SCAN's mean miss was 2.55 eV (89%), with every sign right. Most of that miss is from two shifts in SiO₂ between forms of opposite charge, which it made about 2.5 times too large.", "known_error": "In our tests in r²SCAN, a cell about twice as large moved 35 shifts at 16 charged defects by a mean 0.02 eV (1.5% of their mean size) and at most 0.08, and 12 shifts at 6 neutral ones by a mean 0.04 eV (6%) and at most 0.15, at a deep defect in silicon. A cutoff of 600 eV with harder PAW files for the light elements moved 20 shifts by a mean 0.01 eV (0.7%). Like atoms' core levels in the perfect cells differ by up to 0.04 eV, and mostly by under 0.01, so a shift of under 0.1 eV means little. Searching 47 defects again, with three times the random moves, found a state that was over 0.1 eV lower at 5 of their 154 stable charges (3%), all in oxides.", "notes": ["With one k-point, atoms that should be alike beside a deep defect in silicon can differ in their places and shifts, and the most shifted of them is the one given. This host's narrow gap probably gives it the same error.", "This PAW file for As freezes the shallow 3d shell that holds the hole, which can put its shifts off, above all beside O or F. "], "lines": [{"line": "Sn 3d", "atom": "Sn1", "which": "the defect's own Sn", "neighbours_in_r²SCAN": "4 Ga at 2.53 to 2.54 Å", "Bader_charge_in_r²SCAN_e": -0.07, "against": "the line of Sn_Ga(+1) in the same crystal", "shift_eV": {"r²SCAN": -2.44, "HSE06": -2.5, "PBEsol": -2.2}, "agreement_between_methods": "The three methods agree on the sign. They span 0.30 eV, or 13% of their mean size.", "parts_in_r²SCAN_eV": {"initial_state": -2.29, "screening": -0.15}, "alignment_and_images_included_in_r²SCAN_eV": -0.34, "reference_sites_in_r²SCAN": [{"neighbours": "4 As at 2.60 Å", "Bader_charge_e": 0.81}]}, {"line": "Ga 2p", "atom": "Ga2", "which": "the Ga whose bonds the defect changes most, or one of several such, which is on or near a site of its own, 2.5 Å from the nearest part of the defect", "neighbours_in_r²SCAN": "3 As at 2.46 Å and 1 Sn at 2.53 Å", "Bader_charge_in_r²SCAN_e": 0.47, "against": "the line of Ga in the perfect crystal", "shift_eV": {"r²SCAN": -0.68, "HSE06": -0.7, "PBEsol": -0.61}, "agreement_between_methods": "The three methods agree on the sign. They span 0.09 eV, or 14% of their mean size.", "parts_in_r²SCAN_eV": {"initial_state": -0.6, "screening": -0.08}, "alignment_and_images_included_in_r²SCAN_eV": -0.14, "reference_sites_in_r²SCAN": [{"neighbours": "4 As at 2.45 Å", "Bader_charge_e": 0.67}]}, {"line": "As 3d", "atom": "As17", "which": "of the As at and around the defect, the one with the largest initial-state shift, which is on or near a site of its own, 4.1 Å from the nearest part of the defect", "neighbours_in_r²SCAN": "4 Ga at 2.43 to 2.46 Å", "Bader_charge_in_r²SCAN_e": -0.67, "against": "the line of As in the perfect crystal", "shift_eV": {"r²SCAN": -0.28, "HSE06": -0.28, "PBEsol": -0.26}, "agreement_between_methods": "The three methods agree on the sign. They span 0.02 eV, or 7% of their mean size.", "parts_in_r²SCAN_eV": {"initial_state": -0.27, "screening": -0.01}, "alignment_and_images_included_in_r²SCAN_eV": -0.13, "reference_sites_in_r²SCAN": [{"neighbours": "4 Ga at 2.45 Å", "Bader_charge_e": -0.67}]}], "structure_in_r²SCAN": {"shape": "One Sn lies on a 4-fold site of As, with 4 Ga at 2.53 to 2.54 Å.", "largest_force_eV_per_Å": 0.02, "triplet_above_the_closed_shell_at_this_structure_and_k_point_eV": 1.43, "references": {"Sn_Ga(+1)": "One Sn lies on a 4-fold site of Ga, with 4 As at 2.60 Å."}, "primitive_cell_Å": ["2.8340 -2.8341 0.0000", "-2.8340 0.0000 -2.8340", "2.8340 2.8341 0.0000"], "supercell_matrix": [[3, 6, 3], [3, 0, 3], [3, 0, -3]], "nearest_image_Å": 17}, "run_times": ["r²SCAN relaxation in VASP, with core levels and a triplet's single point, 2 runs (216 atoms): 938 to 1,182 s each on 16 vCPUs (AMD EPYC).", "r²SCAN relaxation of the perfect cell in VASP, with core levels (216 atoms): 655 s on 16 vCPUs (AMD EPYC).", "r²SCAN single point in VASP, and its Bader charges in critic2, 3 runs (216 atoms): 800 to 1,137 s each on 16 vCPUs (AMD EPYC).", "r²SCAN single points without a core hole and with each, in VASP, from a semilocal warm-up, 5 runs (216 atoms): 730 to 1,427 s each on 16 vCPUs (AMD EPYC).", "HSE06 single point without a core hole, in VASP, from a semilocal warm-up, 5 runs (216 atoms): 1,531 to 3,590 s each on 16 vCPUs (AMD EPYC, Intel Xeon).", "HSE06 single point with a core hole, in VASP, from a semilocal warm-up, 6 runs (216 atoms): 1,613 to 2,286 s each on 16 vCPUs (AMD EPYC, Intel Xeon).", "PBEsol single points without a core hole and with each, in VASP, from a semilocal warm-up, 5 runs (216 atoms): 412 to 736 s each on 16 vCPUs (AMD EPYC, Intel Xeon).", "PBEsol single point without a core hole, in VASP, from a semilocal warm-up (216 atoms): 140 s on 16 vCPUs (Intel Xeon)."]}